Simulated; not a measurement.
{"film": "amorphous In–Ga–Zn oxide (In:Ga:Zn = 2:1:2)", "defect": "one F in place of an O", "method": "Plane-wave PAW DFT in our DFT code, at the one k-point (¼, ¼, ¼) and at the film's own fixed lattice. r²SCAN found the structures, with the middle of a smooth cutoff at 330 eV in the searches and then at 540 eV. HSE06, DD-PBE0 and HISS are single points at those structures, at 510 eV. DD-PBE0 has 1/ε∞ = 0.265 of exact exchange, by the film's calculated ε∞, and HISS is a double range-separated hybrid. An even number of electrons was relaxed without spin, and then tested for a lower magnetic state in r²SCAN, but not in the hybrids. \"HSE06, relaxed\" is no single point, but has each structure converged again in HSE06. At each charge DFT relaxed starting structures about the site. Where a first round of those gave a form of the wanted sort, with an even number of electrons, a learned potential proposed more. The lowest form of that sort was taken, which needn't be the lowest in the cell. Where hops were searched, it then settled, step by step, into any lower minimum that it reaches with its charge kept, either over less than 0.2 eV or, if that minimum is no hop away, by a way no higher than its lowest hop. The film wasn't annealed about it. At +1 it's the ion F⁻ at the chosen O's site, or within 2.5 Å of it. At −1, r²SCAN searched for a form that traps two further electrons on metals, of which one lies within 4.2 Å of that site or of the ion. Where there is none, or the level (+1/−1) lies over the conduction edge, it's a shallow donor as far as this search shows, and any such trap is at most metastable. Its starts had the ion at or beside its site, so that form and level are for an ion that has had no time to diffuse away. Parting into a neutral vacancy and a distant ion is often lower, and is estimated apart, where both were calculated. That adds the vacancy's formation energy to that of the added ion that is its cell's lowest in r²SCAN, with no interaction or barrier. Charge 0 wasn't searched, since all three traps of one electron that we tested gave it to the band in a larger cell. A formation energy has the Fermi level at the same method's conduction edge, counts F from ½F₂ and O from ½O₂ at rest, and has Kumagai and Oba's correction for a charge's images. A level (q/q′) is the Fermi level at which those charges' lowest forms tie. Unless they say otherwise, levels are counted from the same method's conduction edge in the perfect cell, with its atoms at rest, so a positive one is in the band. The valence edge is that cell's highest filled level, and a level under it means that the holes would rather be in the band. Two charges' forms may lie at different places, and what is calculated from both then includes the energy of that move. A site that has no such form, as one that traps nothing, has no value. Two sites that lead to one form count once. Each quantity is over the sites that have it in all the methods shown, if there are at least four, and a method that lacks over a fifth of its sites isn't shown. Any groups are by the metals about the defect's anion, or for a level or a filling about the O that was taken out.", "film's_making": "The film is modelled by 7 cubic, periodic and stoichiometric cells of 161 atoms, with no surface and no hydrogen of their own. A learned potential cooled each from a melt, at 10 K/ps from 1,900 to 700 K, at no pressure. 1 more of this film's cells was dropped for beginning to crystallise. r²SCAN relaxed the cells to zero pressure, though a cube keeps a shear stress of about 1 GPa, and aged them: it put a vacancy (neutral, and +2) or a proton at each O, or a hydride beside each metal atom, relaxed, undid that and relaxed again, and kept any form that was over 0.04 eV lower with no O–O or metal–metal bond. A wider search can still find lower ones. A sputtered or ALD film isn't made so, and its structure may differ.", "known_errors": {"levels": "At 30 sites of ten such defects in three compositions, r²SCAN's search was repeated with up to twice the starts and other random shakes. Of their 55 forms, 51 kept their energy within 0.05 eV. The other four differed by 0.3 to 0.5 eV (20 to 35% of r²SCAN's mean gap), two each way, so a search can miss a lower form. The two that fell were among the five traps beside F or Cl, so the level (+1/−1) may well be too high, there by 0.15 eV. In cells four times as large, relaxed again in r²SCAN at the lower cutoff and with no new search, 55 formation energies moved by 0.13 eV, and 39 levels by 0.12 (root mean squares; both about 9% of that gap). Those of charged added O, of two holes and of two trapped electrons moved by up to 0.5. At the same structures, 16 r²SCAN levels differed in VASP by 0.04 eV, and 47 formation energies by 0.08 (root mean squares; 3 and 6% of that gap). From each method's conduction edge, 27 two-electron levels of added O, and of N, F or Cl in an O's place, lay on average 0.60 eV higher in r²SCAN than in the RPA with G₀W₀'s edge, and 0.42 higher in HSE06 (20 and 14% of G₀W₀'s gap). DD-PBE0's and HISS's differed from the RPA's by 2 and 4% of it (root mean squares)."}, "lab_check": {"levels": "No energy or level of this defect in an amorphous film was compared with a measurement, so those and their trends with composition are unchecked. In crystals, the enthalpies of making ZnF₂ and GaF₃ from their metals' oxides and F₂, with O₂ given off, were compared with measured ones, at 298 K and with r²SCAN's harmonic modes. HSE06's were 2.5% off (0.05 eV for each F; a root mean square), within our bar of 0.2 eV, r²SCAN's and DD-PBE0's 3%, and HISS's 6%. In crystalline In₂O₃ and ZnO, r²SCAN's search found no form that traps further electrons. That agrees with measured films of In₂O₃ and (Mg,Zn)O, in which F is a shallow donor, though most of their F gives no carrier. HSE06's gap of amorphous InGaZnO₄ is 21% under measured ones, and DD-PBE0's and HISS's are 8 to 9% over."}, "density_g/cm³": 6.03, "sites": "14 in 7 cells, each an O that was chosen at random, apart from its cell's others", "of_which_are_in_a_lower_form_of_their_cell,_to_which_the_defect_led,_and_needn't_be_typical": 1, "of_which_had_their_hops_searched,_and_so_could_settle_lower": 14, "mean_gap_eV": {"r²SCAN": 1.2, "HSE06": 2.31, "DD-PBE0": 3.15, "HISS": 3.22, "HSE06, relaxed": 2.36}, "sites_with_a_form_from_r²SCAN's_search,_by_charge": {"+1": 14, "−1": 13}, "sites_with_no_trap_for_further_electrons_at_the_defect_in_r²SCAN,_which_alone_searched_them": 1, "sites_with_both_even_charges,_by_the_stablest_at_the_conduction_edge": {"r²SCAN": {"+1": 13}, "HSE06": {"+1": 13}, "DD-PBE0": {"+1": 13}, "HISS": {"+1": 13}, "HSE06, relaxed": {"+1": 10}}, "the level (+1/−1) from the conduction edge, in eV": {"sites": 13, "mean": {"r²SCAN": 1.16, "HSE06": 0.98, "DD-PBE0": 0.63, "HISS": 0.73}, "standard_deviation": {"r²SCAN": 0.28, "HSE06": 0.3, "DD-PBE0": 0.3, "HISS": 0.33}, "least": {"r²SCAN": 0.78, "HSE06": 0.53, "DD-PBE0": 0.17, "HISS": 0.18}, "most": {"r²SCAN": 1.66, "HSE06": 1.47, "DD-PBE0": 1.12, "HISS": 1.26}, "note": "It leaves out the 1 at which r²SCAN found no trap. At 12 of the 13 the trap is shallow in r²SCAN, and a larger cell may not hold it."}, "the formation energy at charge +1, in eV": {"sites": 14, "mean": {"r²SCAN": -1.21, "HSE06": -1.03, "DD-PBE0": -0.68, "HISS": -0.7}, "standard_deviation": {"r²SCAN": 0.3, "HSE06": 0.35, "DD-PBE0": 0.35, "HISS": 0.41}, "least": {"r²SCAN": -1.63, "HSE06": -1.52, "DD-PBE0": -1.19, "HISS": -1.35}, "most": {"r²SCAN": -0.77, "HSE06": -0.56, "DD-PBE0": -0.21, "HISS": -0.14}, "note": "At 1 of the 14 sites r²SCAN found no trap for further electrons at the defect."}, "the formation energy at charge −1, in eV": {"sites": 13, "mean": {"r²SCAN": 1.07, "HSE06": 0.9, "DD-PBE0": 0.55, "HISS": 0.71, "HSE06, relaxed": 0.85}, "standard_deviation": {"r²SCAN": 0.53, "HSE06": 0.57, "DD-PBE0": 0.59, "HISS": 0.67, "HSE06, relaxed": 0.57}, "least": {"r²SCAN": 0.22, "HSE06": 0.09, "DD-PBE0": -0.29, "HISS": -0.4, "HSE06, relaxed": 0.04}, "most": {"r²SCAN": 1.97, "HSE06": 1.75, "DD-PBE0": 1.39, "HISS": 1.66, "HSE06, relaxed": 1.71}, "note": "At 1 of the 14 sites r²SCAN found no trap for further electrons at the defect. At 12 of the 13 the trap is shallow in r²SCAN, and a larger cell may not hold it."}, "the Fermi level at which the ion at charge +1 would take two electrons and part into a neutral vacancy and a distant ion, from the conduction edge, in eV": {"sites": 13, "mean": {"r²SCAN": 0.92, "HSE06": 0.76, "DD-PBE0": 0.41, "HISS": 0.5}, "standard_deviation": {"r²SCAN": 0.17, "HSE06": 0.2, "DD-PBE0": 0.21, "HISS": 0.24}, "least": {"r²SCAN": 0.63, "HSE06": 0.38, "DD-PBE0": 0.02, "HISS": 0.02}, "most": {"r²SCAN": 1.18, "HSE06": 1.02, "DD-PBE0": 0.68, "HISS": 0.86}, "note": "At 3 of the 13 the vacancy is shallow in r²SCAN."}, "the energy of filling the same site's vacancy from ½F₂, from charge 0 to +1, with electrons at the conduction edge, in eV": {"sites": 10, "mean": {"r²SCAN": -4.97, "HSE06": -4.57, "DD-PBE0": -4.27, "HISS": -4.69, "HSE06, relaxed": -4.54}, "standard_deviation": {"r²SCAN": 0.29, "HSE06": 0.31, "DD-PBE0": 0.32, "HISS": 0.34, "HSE06, relaxed": 0.3}, "least": {"r²SCAN": -5.47, "HSE06": -5.09, "DD-PBE0": -4.77, "HISS": -5.08, "HSE06, relaxed": -5.04}, "most": {"r²SCAN": -4.56, "HSE06": -4.03, "DD-PBE0": -3.7, "HISS": -4.01, "HSE06, relaxed": -4.0}, "note": "Those that have it needn't be typical."}, "the energy of filling the same site's vacancy from ½F₂, from charge +2 to +1, with electrons at the conduction edge, in eV": {"sites": 12, "mean": {"r²SCAN": -4.46, "HSE06": -4.43, "DD-PBE0": -4.83, "HISS": -5.13}, "standard_deviation": {"r²SCAN": 0.46, "HSE06": 0.49, "DD-PBE0": 0.5, "HISS": 0.6}, "least": {"r²SCAN": -5.39, "HSE06": -5.34, "DD-PBE0": -5.73, "HISS": -5.98}, "most": {"r²SCAN": -3.99, "HSE06": -3.87, "DD-PBE0": -4.23, "HISS": -4.24}}}